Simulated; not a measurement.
{"formula": "Nb2AlC", "space_group": "P6_3/mmc", "property": "the elastic constants, and the bulk, shear and Young's moduli", "method": {"name": "small strains, starting from the crystal as relaxed in OFR2", "program": "VASP 6.6.1", "run_in": "OFR2", "as_run": ["VASP strained the relaxed crystal, in OFR2."], "in_general": "The cell is strained slightly along each independent direction, its atoms are relaxed, and the elastic constants are read from the stresses, in the ground state's own method and magnetic order. The moduli are Hill's means for a dense polycrystal at 0 K. They say how a perfect crystal gives at first, and nothing of when it yields or breaks. Our DFT code, VASP or ABINIT gives the forces and stresses, and our own scripts fit the constants to them. Outside our DFT code they also relax the atoms, and they correct VASP's stress for its cutoff."}, "notes": ["VASP strained the relaxed crystal, in OFR2."], "values": {"bulk_modulus_in_GPa": 186, "shear_modulus_in_GPa": 118, "Young's_modulus_in_GPa": 292}, "structure": {"cell": {"a": 3.099, "c": 13.895}, "sites": [["Nb", "4f", "1/3", "2/3", 0.59], ["Al", "2c", "1/3", "2/3", 0.25], ["C", "2a", 0, 0, 0]], "relaxed_in": "OFR2", "starting_structure": "a calculated one from the Materials Project"}, "notes_on_the_results": {"notes": ["Elastic constants in GPa (atoms relaxed under strains of about 2%, x along a and y in the plane of a and b): C₁₁ = 322, C₁₂ = 104, C₁₃ = 127, C₃₃ = 309, C₄₄ = 146.", "A polycrystal, by Hill's mean: bulk modulus 186 GPa, shear modulus 118 GPa, Young's modulus 292 GPa, Poisson's ratio 0.24."]}, "run_times": {"this_calculation": ["The learned potential PET-OMat, finite-difference Hessian to precondition DFT's relaxation, 4 runs (8 atoms): 6 to 9 s each on 4 vCPUs (AMD EPYC), summing to 29 s.", "VASP, OFR2 relaxation in a fixed cell for the elastic constants, 2 runs (8 atoms, 2,420 k-points, 3 steps): 14 to 15 min each on 16 vCPUs (AMD EPYC).", "VASP, OFR2 relaxation in a fixed cell for the elastic constants, 2 runs (8 atoms, 2,420 k-points, 3 steps): 39 to 40 min each on 32 vCPUs (Intel Xeon).", "Together these used 50 vCPU-hours."]}}